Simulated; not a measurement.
{"formula": "Y4Pd6Pt7", "space_group": "Im-3m", "property": "optical response and colour of a metal", "method": {"name": "r²SCAN", "program": "dft", "known_error": "In our tests on 21 metals, its reflectance near 633 nm missed the measured one by 4 percentage points in the median, but by 19 to 28 in copper, TiN and AuAl₂, and in an earlier test by 38 in VN."}, "notes": ["The spectrum is that of independent particles, without local fields or spin–orbit coupling. The free electrons' damping isn't calculated, but taken as 0.1 eV. The transitions between bands are smeared by 0.1 eV, and their lifetimes, which would smooth peaks and dips, are left out.", "A reflectance is a flat surface's at normal incidence, and the colour is that of its mirror reflection in daylight. They and ε are means over polarisations. The film is free-standing and has that mean ε, and the sunlight is AM1.5G. The sphere is far smaller than the wavelength, and a value for a range is a mean over photon energy.", "The lowest plasmon is taken as the first energy at which ε₁ rises through zero with an ε₂ under 2, or under 5 if that zero is sharp. The strongest peak of energy loss can lie far higher. Over 8 eV ε₁ often grazes zero, so the plasmon can be many eV wide, and another zero could have counted. Its energy hasn't been tested against measurement."], "values": {"unscreened_plasma_energy_of_free_electrons_eV": 2.98, "lowest_plasmon_eV": 11.54, "interband_onset_eV": null, "reflectance_percent": {"450 nm": 55, "550 nm": 54, "633 nm": 59, "650 nm": 60}, "permittivity_at_633_nm": {"ε1": 0.78, "ε2": 29}, "interband_ε2": {"0.5 eV": 23, "0.75 eV": 24, "1 eV": 26, "1.25 eV": 27, "1.5 eV": 31, "2 eV": 26, "3 eV": 19, "5 eV": 7.3}, "colour_CIELAB": {"L*": 79, "a*": 2, "b*": 0, "C*": 2}, "sunlight_absorbed_by_an_opaque_piece_percent": 44, "daylight_through_a_10_nm_film_percent": 18, "absorption_of_a_small_sphere_in_water_um2_per_um3": {"400 to 700 nm": 11, "700 to 1350 nm": 3.2}, "mean_interband_ε2_from_800_to_2500_nm": 26}, "structure": {"cell": {"a": 8.472}, "sites": [["Y", "8c", 0.25, 0.25, 0.25], ["Pd", "12e", 0.3012, 0, 0], ["Pt", "2a", 0, 0, 0], ["Pt", "12d", 0.25, 0, 0.5]], "relaxed_in": "r²SCAN", "starting_structure": "a calculated one from the Alexandria database"}, "ground_state": {"method": "r²SCAN", "program": "dft", "energy_above_hull_meV_per_atom": 79, "magnetic_order": "none"}, "notes_on_the_results": {"notes": ["The mean ε₁ first rises through zero at 0.50 eV, but with an ε₂ of 30 that is too damped to count as a plasmon. The lowest zero that is sharp, or has little loss, is the plasmon at 11.54 eV.", "Up to 8 eV, the mean ε₂ of the transitions between bands has a local peak of 35 at 1.7 eV. It is already over 1 at 0.3 eV, the lowest energy that is looked at, so no onset is given. A clear window, in which it stays under 1 just above the plasmon, is looked for only where the plasmon lies under 5 eV.", "The absorption of a small sphere of it in water has no strong, clear peak between 0.5 and 5 eV, but rises to 72 μm² per μm³ by 5 eV. The sphere's plasmon needs ε₁ near −3.5 and a small ε₂."]}, "run_times": {"this_property": ["r²SCAN single point with independent-particle optics (17 atoms, 6×6×6 k-mesh, 314 bands, k·p interpolation between the k-points): 4.6 min on 4 vCPUs (Intel Xeon)."]}}